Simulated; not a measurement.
{"formula": "KVOCl4", "space_group": "C2", "property": "effective masses", "method": {"name": "r²SCAN+rVV10 without spin–orbit coupling or phonons, as the bare bands' conductivity masses, averaged over each edge's carriers at 300 K", "program": "The DFT code and BoltzTraP2 26.3.1"}, "notes": ["A carrier's mass is the harmonic mean over directions.", "The distance to the next band is the least at one k-point, among the states within 0.1 eV of the edge.", "Coordinates of k are in the reciprocal axes of the conventional cell.", "The remaining notes are on the crystal's structure and ground state.", "The gap of a halide in r²SCAN+rVV10 is typically 25 to 35% too narrow, by our tests."], "caution": "Some of these results are doubtful; see the notes after them.", "structure": {"cell": {"a": 11.63, "b": 4.142, "c": 6.897, "beta": 108.37}, "sites": [["K", "2a", 0, 0, 0], ["V", "2b", 0, 0.4063, 0.5], ["O", "2b", 0, 0.026, 0.5], ["Cl", "4c", 0.1393, 0.5072, 0.3409], ["Cl", "4c", 0.147, 0.5054, 0.8042]], "relaxed_in": "r²SCAN+rVV10", "starting_structure": "a calculated one from the Alexandria database"}, "values": {"electron_mass_mₑ": 4.9, "electron_masses_by_direction_mₑ": {"at 3° from c": 1.9, "along b": 22, "at 3° from the normal to the bc plane": 28}, "electron_density_of_states_mass_mₑ": 9.2, "effective_density_of_conduction_states_at_300_K_per_cm3": 7e+20, "conduction_bottom_at": "Γ", "distance_to_the_next_conduction_band_eV": 1.15, "hole_mass_mₑ": 3.8, "hole_masses_by_direction_mₑ": {"at 2° from c": 1.6, "at 2° from the normal to the bc plane": 7.7, "along b": 36}, "hole_density_of_states_mass_mₑ": 10, "effective_density_of_valence_states_at_300_K_per_cm3": 8.1e+20, "valence_top_at": "zone-boundary point k = (1, 0, 0)", "distance_to_the_next_valence_band_eV": 0.12}, "ground_state": {"method": "r²SCAN+rVV10", "program": "dft", "energy_above_hull_meV_per_atom": 0, "magnetic_order": "none"}, "notes_on_the_results": {"notes": ["The gap of these bands, 1.49 eV, is well under HSE06's with spin–orbit coupling, 2.55, so their edges may be other states than the real ones, or have other shapes.", "The remaining notes are on the crystal's structure and ground state.", "The crystal's strongest bonds, judged by their lengths, formed layers before its relaxation, and now form a three-dimensional network."], "on_the_method": {"known_error": "We have no test on bands as narrow as its electrons' and holes', whose masses depend strongly on the functional, and whose real carriers often hop as small polarons."}}, "run_times": {"this_property": ["r²SCAN+rVV10 single point with band energies, 2 runs (7 atoms, 72 k-points): 9 s (bands at 2 k-points) and 18 s (bands at 86 k-points) on 4 vCPUs (Intel Xeon).", "r²SCAN+rVV10 single point with band energies, 4 runs (7 atoms, 72 k-points): from 7 s (bands at 270 k-points) to 13 s (bands at 320 k-points) on 16 vCPUs, summing to 41 s.", "BoltzTraP2, band interpolation and Boltzmann transport (7 atoms, 4 bands, 618 irreducible k-points): 7 s on 4 vCPUs (Intel Xeon).", "Together these used 13 vCPU-minutes."]}}